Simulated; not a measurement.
{"film": "phosphosilicate glass with one P to eight Si", "guest": "Sc", "charge": "+1", "method": "Plane-wave PAW DFT in our DFT code, at Γ, in fixed periodic cells with one added atom of the guest. Many starts were proposed by a learned potential, and r²SCAN found every structure here, with a cutoff of 330 eV, coarse grids and a held total spin. Energies are single points at those structures, with a free spin and the program's search for lower electronic states, in r²SCAN, r²SCAN+rVV10 and PBEsol at 570 eV, and in HSE06 and DD-PBE0 at 510 eV. (The cutoffs are smooth, and the program's warnings quote their upper ends, 10% higher.) Another method may prefer another site, spin or path than r²SCAN's. DD-PBE0 is PBE0 with 1/ε∞ of exact exchange, here 0.46. A full shell with a wide gap was tested for a magnetic state only in r²SCAN. There is no spin–orbit coupling, and no thermal or zero-point term. A cell's highest filled and lowest empty Kohn–Sham levels are given where they lie at the guest, shifted for its images, which can put them outside the gap.", "cells": "The film is modelled by 5 periodic cells, with no surface, which were chosen from 12 for a low energy and a wide gap. Each was built from chosen groups, with no dangling bond, by Wooten, Winer and Weaire's bond switching on our own rough springs, at a chosen 2.2 g/cm³, so its chemistry is assumed, and a deposited film has more defects. The learned potential PET-MAD-S 1.6 then relaxed each, with or without a brief anneal, and kept whichever of 50 or more local disturbances lowered it, and r²SCAN+rVV10 relaxed it to zero stress. This record uses 3 of them.", "check_against_measurements": "r²SCAN's barrier of Cu⁺ is twice a tracer's 0.5 eV in a CVD glass with 4% P (Gupta et al., Appl. Phys. Lett., 1992), whose prefactor is too low for a hop in the bulk. In the method's main check, which it missed, singly charged ions' barriers in SiO₂ and As₂Se₃ were about a quarter too low.", "known_errors": "Cells' barriers scatter by a median 21% of their mean. A missed chain leaves a barrier too high, and a missed site too low. Searched twice as hard from another seed, 11 barriers under 2.8 eV moved by a mean of 7% (37% at worst). Higher ones are usually too high: 11 moved by a mean of 12% (39% at worst), mostly downwards. The RPA, at r²SCAN's structures, differed from 113 full shells' barriers by a mean of 4%, and VASP's r²SCAN from 14 barriers by 1%. In cells four times as large, 9 barriers at charge +1 moved by a mean of 1.4%, and 3 other saddles weren't found again. Real films have rarer and deeper traps, and other defects, than a few small cells do.", "film_alone": {"atoms_in_a_cell": {"Si": 32, "P": 4, "O": 74}, "density_g_per_cm3": 2.31, "r²SCAN_permittivity_at_Γ_as_a_median_of_three_cells": {"static": 4.0, "optical": 2.19}, "gap_at_Γ_eV": {"r²SCAN": 6.0, "r²SCAN+rVV10": 5.88, "PBEsol": 5.3, "HSE06": 7.1, "DD-PBE0": 10.04}}, "definitions": "A cell's barrier is the highest top on the lowest chain of hops found that takes the guest from its lowest site to a site at least 10 Å away, and counts from the lowest site. The search, in r²SCAN, pulled the guest from the low sites in many directions, ran elastic bands between some of them, converged the saddles that mattered, and relaxed to both sides of each. The other methods were run only at the first site and r²SCAN's one or two highest tops, so they can miss their own highest. It's that atom's own barrier, with no field and no other defect. The charge is the whole cell's, and the barrier has no correction for its images. The film's strain energy is that of its atoms as they stand, with the guest taken away, over the untouched film. Its lasting change compares the last site with the first, each emptied and relaxed. Two of the film's atoms count as bonded up to 0.33 Å over their covalent radii's sum, unless both are Si, Ge, B or P and they share two or more N, O or C neighbours. A bond is listed as broken or made only if their distance also changes by over 0.5 Å, and a metal's contacts with metals, Si or Ge aren't listed.", "this_charge's_mean_energy_over_the_stablest_at_mid-gap_eV": {"r²SCAN": 0.0, "HSE06": 0.0}, "mean_barrier_eV": {"r²SCAN": 4.26, "r²SCAN+rVV10": 4.23, "PBEsol": 3.93, "HSE06": 4.47, "DD-PBE0": 4.78}, "methods_spread_percent_of_r²SCAN's": 20, "methods_agree_on_the_cells'_order": true, "rates": {"about": "log₁₀ of the rate a second of such a move, from each method's mean barrier, with an assumed prefactor of 10¹³ a second, no field, and the film and the charge unchanged. An error of 0.2 eV is 1.5 powers of ten at 400 °C.", "100 °C": {"r²SCAN": -44.5, "r²SCAN+rVV10": -44.1, "PBEsol": -40.1, "HSE06": -47.4, "DD-PBE0": -51.6, "r²SCAN's_slowest_and_fastest_cells": [-54.7, -39.4]}, "400 °C": {"r²SCAN": -18.9, "r²SCAN+rVV10": -18.7, "PBEsol": -16.4, "HSE06": -20.5, "DD-PBE0": -22.8, "r²SCAN's_slowest_and_fastest_cells": [-24.5, -16.0]}}, "by_cell": {"cell 1": {"search": "11 paths that a learned potential proposed, 547 pulls (159 of them drawing together atoms of the film that had lost a bond) and 22 bands met 340 sites and 59 converged saddles, in 29,248 force calls, of which the last 7,740 gained little or nothing.", "barrier_eV": {"r²SCAN": 5.01, "r²SCAN+rVV10": 4.99, "PBEsol": 4.71, "HSE06": 5.32, "DD-PBE0": 5.72}, "r²SCAN": {"lowest_site": {"film's_bonds_changed": {"broken": {"P–O": 1}}, "neighbours_Å": "O 1.93, O 2.07, O 2.13, O 2.15, O 2.35, O 2.36", "guest's_Bader_charge_e": 2.13, "cell's_moment_μB": 0, "highest_filled_level": {"over_the_film's_valence_edge_eV": 0.24, "share_on_the_guest": 0.03}, "lowest_empty_level": {"over_the_film's_valence_edge_eV": 4.48, "share_on_the_guest": 0.77}, "film's_strain_energy_eV": 7.54, "atoms_within_3.6_Å_of_the_guest_xyz": "O 0.57 -0.89 -1.62; O -0.22 -1.72 1.13; O -1.96 -0.17 -0.83; O 1.74 -0.32 1.21; O 1.68 1.59 -0.35; O -0.54 2.24 0.49; P 1.15 -1.58 1.79; Si 0.92 2.95 0.18; P 0.18 -2.22 -2.33; P -2.55 -1.06 -1.88; O -0.04 -3.24 -1.09; Si -2.12 2.77 0.73; O -2.69 1.62 1.69; Si 3.06 1.37 -1.24; O -1.53 -2.00 -2.57"}, "highest_top": {"distance_from_the_lowest_site_Å": 4.1, "film's_bonds_changed_since_then": {"broken": {"P–O": 2}, "made": {"P–P": 1, "P–O": 1}}, "neighbours_Å": "O 1.86, O 2.02, O 2.10, O 2.20, O 2.38, O 2.45", "guest's_Bader_charge_e": 2.09, "cell's_moment_μB": 0, "highest_filled_level": {"over_the_film's_valence_edge_eV": -0.67, "share_on_the_guest": 0.01}, "film's_strain_energy_eV": 12.12, "atoms_within_3.6_Å_of_the_guest_xyz": "O 0.79 -1.04 1.32; O -1.80 0.32 0.84; O -0.55 -0.92 -1.81; O 1.81 1.23 0.17; O -0.69 2.25 -0.41; O 0.04 1.49 1.95; P -0.69 2.59 1.12; P 1.57 2.12 1.36; Si -0.05 -2.24 1.95; Si -2.68 -0.83 1.55; P -0.83 -0.20 -3.09; O -1.64 -1.98 2.05; O -1.46 1.20 -2.73; Si -0.87 2.56 -2.05; O 2.47 -0.77 -2.32; O 0.14 -3.41 0.83"}, "hops": [{"top_eV": 3.23, "top_is": "the highest point of a pull or a band, as no saddle converged", "neighbours_at_the_top_Å": "O 1.93, O 2.02, O 2.07, O 2.08, O 2.22", "next_site_eV": 0.62, "neighbours_there_Å": "O 1.96, O 2.06, O 2.09, O 2.25, O 2.29, O 2.38", "guest_moves_Å": 0.3, "film's_largest_move_Å": 1.6}, {"top_eV": 2.48, "neighbours_at_the_top_Å": "O 1.88, O 2.00, O 2.01, O 2.24, O 2.74, O 2.87", "next_site_eV": 0.82, "neighbours_there_Å": "O 1.85, O 1.98, O 2.16, O 2.32, O 2.40", "guest_moves_Å": 3.9, "film's_largest_move_Å": 2.2, "lesser_sites_passed": 4}, {"top_eV": 5.01, "neighbours_at_the_top_Å": "O 1.86, O 2.02, O 2.10, O 2.20, O 2.38, O 2.45", "next_site_eV": 0.26, "neighbours_there_Å": "O 1.87, O 1.95, O 2.06, O 2.50, O 2.50, O 2.94", "guest_moves_Å": 4.9, "film's_largest_move_Å": 2.1, "lesser_sites_passed": 7}, {"top_eV": 2.27, "neighbours_at_the_top_Å": "O 1.85, O 1.98, O 2.22, O 2.25, O 2.41, O 2.88, O 2.94", "next_site_eV": 1.0, "neighbours_there_Å": "O 1.85, O 1.98, O 2.24, O 2.27, O 2.40, O 2.79", "guest_moves_Å": 1.8, "film's_largest_move_Å": 2.6}, {"top_eV": 3.31, "neighbours_at_the_top_Å": "O 1.88, O 2.09, O 2.10, O 2.31, O 2.56, O 2.65", "next_site_eV": 1.76, "neighbours_there_Å": "O 1.80, O 2.05, O 2.24, O 2.27, O 2.49", "guest_moves_Å": 6.2, "film's_largest_move_Å": 7.7, "lesser_sites_passed": 8}, {"top_eV": 4.23, "neighbours_at_the_top_Å": "O 1.81, O 2.12, O 2.27, O 2.33, O 2.36, O 2.75", "next_site_eV": 3.1, "neighbours_there_Å": "O 1.85, O 1.90, O 2.28, O 2.33, O 2.38", "guest_moves_Å": 2.8, "film's_largest_move_Å": 1.9}], "film's_bonds_changed_at_the_end": {"broken": {"Si–O": 1, "P–O": 1}, "made": {"Si–O": 1, "P–O": 1}}, "lasting_change_in_the_film_eV": 5.17}}, "cell 2": {"search": "15 paths that a learned potential proposed, 805 pulls (198 of them drawing together atoms of the film that had lost a bond) and 16 bands met 322 sites and 87 converged saddles, in 30,034 force calls, of which the last 7,577 gained little or nothing. It had gone on from a lower site that was found after it first ended.", "barrier_eV": {"r²SCAN": 3.88, "r²SCAN+rVV10": 3.85, "PBEsol": 3.53, "HSE06": 3.99, "DD-PBE0": 4.2}, "r²SCAN": {"lowest_site": {"film's_bonds_changed": {"broken": {"Si–O": 2, "P–O": 1}, "made": {"Si–O": 2}}, "neighbours_Å": "O 1.86, O 1.92, O 2.07, O 2.45, O 2.62", "guest's_Bader_charge_e": 2.13, "cell's_moment_μB": 0, "lowest_empty_level": {"over_the_film's_valence_edge_eV": 4.65, "share_on_the_guest": 0.77}, "film's_strain_energy_eV": 8.28, "atoms_within_3.6_Å_of_the_guest_xyz": "O -1.73 0.13 0.68; O 0.70 1.33 1.20; O 0.33 -1.80 0.96; O -1.20 -0.04 -2.13; O 1.13 0.76 -2.24; Si -2.60 1.11 1.59; Si 0.92 1.42 2.79; Si -0.22 0.73 -3.21; O -0.67 3.38 -0.58; P 0.27 -2.83 2.05"}, "highest_top": {"distance_from_the_lowest_site_Å": 7.2, "film's_bonds_changed_since_then": {"broken": {"Si–O": 2, "P–O": 1}, "made": {"Si–O": 3, "P–O": 1}}, "neighbours_Å": "O 1.73, O 2.37, O 2.45, O 2.89, P 3.03", "guest's_Bader_charge_e": 1.99, "cell's_moment_μB": 0, "lowest_empty_level": {"over_the_film's_valence_edge_eV": 2.98, "share_on_the_guest": 0.85}, "film's_strain_energy_eV": 7.84, "atoms_within_3.6_Å_of_the_guest_xyz": "O -1.07 -0.61 -1.21; O -1.37 1.68 0.95; O 0.76 2.33 -0.10; O -2.72 -0.34 0.58; O 0.38 -2.85 0.28; P 1.74 -2.43 -0.49; Si -2.93 -0.45 -1.11; Si -0.55 3.07 0.61; Si -2.80 0.99 1.50; O 3.05 1.41 0.05; O -2.72 0.94 -1.94"}, "hops": [{"top_eV": 3.36, "neighbours_at_the_top_Å": "O 1.93, O 2.07, O 2.11, O 2.13, O 2.35, O 2.74", "next_site_eV": 1.34, "neighbours_there_Å": "O 1.89, O 1.91, O 2.12, O 2.32, O 2.36", "guest_moves_Å": 2.0, "film's_largest_move_Å": 2.6, "lesser_sites_passed": 2}, {"top_eV": 2.56, "neighbours_at_the_top_Å": "O 1.87, O 1.96, O 2.28, O 2.33, O 2.37, O 2.45", "next_site_eV": 1.18, "neighbours_there_Å": "O 1.87, O 1.96, O 2.28, O 2.32, O 2.33, O 2.46", "guest_moves_Å": 2.3, "film's_largest_move_Å": 2.9, "lesser_sites_passed": 1}, {"top_eV": 2.95, "neighbours_at_the_top_Å": "O 1.91, O 1.91, O 2.23, O 2.42, O 2.47", "next_site_eV": 1.06, "neighbours_there_Å": "O 1.89, O 2.04, O 2.12, O 2.13, O 2.48, O 2.57", "guest_moves_Å": 3.1, "film's_largest_move_Å": 2.8, "lesser_sites_passed": 4}, {"top_eV": 2.9, "neighbours_at_the_top_Å": "O 1.69, O 2.06, O 2.26, O 2.30, O 2.64", "next_site_eV": 2.07, "neighbours_there_Å": "O 1.70, O 2.21, O 2.25, O 2.26, O 2.91", "guest_moves_Å": 4.9, "film's_largest_move_Å": 4.8, "lesser_sites_passed": 2}, {"top_eV": 3.58, "neighbours_at_the_top_Å": "O 1.67, O 2.28, O 2.29, O 2.37", "next_site_eV": 2.63, "neighbours_there_Å": "O 1.81, O 2.05, O 2.23, O 2.27, O 2.41", "guest_moves_Å": 4.6, "film's_largest_move_Å": 3.0, "lesser_sites_passed": 6}, {"top_eV": 3.88, "neighbours_at_the_top_Å": "O 1.73, O 2.37, O 2.45, O 2.89, P 3.03", "next_site_eV": 2.51, "neighbours_there_Å": "O 1.86, O 1.97, O 2.23, O 2.27, O 2.32, O 2.60", "guest_moves_Å": 8.4, "film's_largest_move_Å": 7.1, "lesser_sites_passed": 6}], "film's_bonds_changed_at_the_end": {"broken": {"Si–O": 3, "P–O": 1}, "made": {"Si–O": 3, "P–O": 1}}, "lasting_change_in_the_film_eV": 0.14}}, "cell 3": {"search": "6 paths that a learned potential proposed, 579 pulls (167 of them drawing together atoms of the film that had lost a bond) and 8 bands met 338 sites and 50 converged saddles, in 26,798 force calls, of which the last 7,447 gained little or nothing.", "barrier_eV": {"r²SCAN": 3.9, "r²SCAN+rVV10": 3.86, "PBEsol": 3.53, "HSE06": 4.09, "DD-PBE0": 4.41}, "r²SCAN": {"lowest_site": {"film's_bonds_changed": {"broken": {"Si–O": 2, "P–O": 1}, "made": {"Si–O": 2}}, "neighbours_Å": "O 1.91, O 1.94, O 1.94, O 2.40, O 2.46", "guest's_Bader_charge_e": 2.12, "cell's_moment_μB": 0, "highest_filled_level": {"over_the_film's_valence_edge_eV": 1.05, "share_on_the_guest": 0.03}, "film's_strain_energy_eV": 8.9, "atoms_within_3.6_Å_of_the_guest_xyz": "O 0.49 -1.72 -0.67; O -1.72 0.04 0.89; O 1.30 0.33 1.41; O 0.54 2.21 -0.75; O -0.94 0.76 -2.14; Si -0.21 2.23 -2.22; P 2.81 -0.06 1.51; O -2.29 -1.44 -1.84; Si -2.32 -0.34 2.31; O 3.31 0.24 -0.09; Si -2.33 0.01 -2.53; Si 0.77 -2.95 -1.62; O 2.72 -1.69 1.36"}, "highest_top": {"distance_from_the_lowest_site_Å": 9.4, "film's_bonds_changed_since_then": {"broken": {"Si–O": 4, "P–O": 1}, "made": {"Si–O": 4, "Si–P": 1, "P–O": 1}}, "neighbours_Å": "O 1.76, O 2.14, O 2.17, O 2.19, O 2.62", "guest's_Bader_charge_e": 2.02, "cell's_moment_μB": 0, "lowest_empty_level": {"over_the_film's_valence_edge_eV": 3.52, "share_on_the_guest": 0.76}, "film's_strain_energy_eV": 9.23, "atoms_within_3.6_Å_of_the_guest_xyz": "O -1.71 -0.12 0.41; O 0.42 0.49 -2.04; O 0.95 1.01 1.67; O 1.30 -1.35 1.13; O -1.64 1.70 -1.13; Si 1.63 -0.34 2.40; Si -1.10 1.08 -2.51; O 2.74 -0.45 -1.42; Si -2.99 1.08 -0.10; Si 2.06 0.72 -2.32; Si 0.36 2.52 2.20; O 0.52 -3.39 -0.18; Si 1.61 -2.98 0.91"}, "hops": [{"top_eV": 0.54, "neighbours_at_the_top_Å": "O 1.88, O 1.93, O 1.97, O 2.56", "next_site_eV": 0.11, "neighbours_there_Å": "O 1.91, O 1.97, O 1.98, O 2.28, O 2.64", "guest_moves_Å": 1.7, "film's_largest_move_Å": 0.6}, {"top_eV": 1.24, "neighbours_at_the_top_Å": "O 1.86, O 1.95, O 2.14, O 2.27, O 2.60", "next_site_eV": 0.26, "neighbours_there_Å": "O 1.86, O 2.00, O 2.22, O 2.30, O 2.36, O 2.66", "guest_moves_Å": 1.1, "film's_largest_move_Å": 1.5, "lesser_sites_passed": 2}, {"top_eV": 1.15, "neighbours_at_the_top_Å": "O 1.85, O 2.02, O 2.22, O 2.24, O 2.44, O 2.67", "next_site_eV": 0.37, "neighbours_there_Å": "O 1.86, O 2.00, O 2.22, O 2.28, O 2.46, O 2.65", "guest_moves_Å": 0.0, "film's_largest_move_Å": 2.2}, {"top_eV": 2.7, "neighbours_at_the_top_Å": "O 1.72, O 2.16, O 2.27, O 2.55, O 2.70, O 2.71", "next_site_eV": 2.07, "neighbours_there_Å": "O 1.79, O 2.15, O 2.25, O 2.32, O 2.50", "guest_moves_Å": 2.7, "film's_largest_move_Å": 5.1, "lesser_sites_passed": 5}, {"top_eV": 2.38, "neighbours_at_the_top_Å": "O 1.80, O 2.21, O 2.22, O 2.36, O 2.48, O 2.79", "next_site_eV": 0.9, "neighbours_there_Å": "O 1.89, O 1.93, O 2.06, O 2.21, O 2.39, O 2.93", "guest_moves_Å": 2.4, "film's_largest_move_Å": 1.0, "lesser_sites_passed": 1}, {"top_eV": 3.9, "neighbours_at_the_top_Å": "O 1.76, O 2.14, O 2.17, O 2.19, O 2.62", "next_site_eV": 3.32, "neighbours_there_Å": "O 1.79, O 2.16, O 2.22, O 2.26, O 2.29", "guest_moves_Å": 5.2, "film's_largest_move_Å": 2.6, "lesser_sites_passed": 5}], "film's_bonds_changed_at_the_end": {"broken": {"Si–O": 4, "P–O": 1}, "made": {"Si–O": 4, "Si–P": 1, "P–O": 1}}, "lasting_change_in_the_film_eV": 4.52}}}, "doubts": ["Some of these results are doubtful; see the notes after them."], "notes_on_the_results": {"doubts": ["At the highest top in cell 1, in r²SCAN, r²SCAN+rVV10 and PBEsol, a hole lies in the film, or in a new bond between its anions.", "In cell 1 the guest leaves the film damaged, so a lower way probably exists, which may be a collective one.", "In cell 3 the guest leaves the film damaged, so a lower way probably exists, which may be a collective one."]}, "run_times": ["further relaxations at one charge, in r²SCAN at the searches' cutoff, in our DFT code, 3 runs (111 atoms): 88 to 113 s each on one H100.", "a stretch of the search for hops, in r²SCAN at the searches' cutoff, in our DFT code, 8 runs (111 atoms): 313 to 2,563 s each on one H100.", "searches for saddles and their ends with a learned potential, and not DFT, 8 runs (111 atoms): 390 to 741 s each on one shared H100.", "saddles from proposed paths, in r²SCAN at the searches' cutoff, in our DFT code, 4 runs (111 atoms): 109 to 306 s each on one H100.", "bands that could complete a lower chain, in r²SCAN at the searches' cutoff, in our DFT code, 3 runs (111 atoms): 35 to 45 s each on one H100.", "single points in r²SCAN, with the search for lower states, in our DFT code, 13 runs (110 to 111 atoms): 102 to 906 s each on 8 vCPUs (AMD EPYC 9755).", "single points in r²SCAN, then r²SCAN+rVV10, then PBEsol, with the search for lower states, in our DFT code, 6 runs (111 atoms): 187 to 255 s each on 8 vCPUs (AMD EPYC 9755).", "single points in HSE06, then DD-PBE0, with the search for lower states, in our DFT code, 6 runs (111 atoms): 27 to 42 s each on one H100.", "relaxations of the film with the guest taken out, in r²SCAN at the searches' cutoff, in our DFT code, 4 runs (110 atoms): 212 to 398 s each on 4 vCPUs (AMD EPYC 9755)."]}